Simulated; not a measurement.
{"formula": "Ca2Ni16Zn", "space_group": "R3m", "property": "orbital make-up of the electronic states", "method": {"name": "r²SCAN, with Löwdin's projections of the states", "program": "our DFT code", "known_error": "In our tests on 61 crystals, our DFT code and VASP agreed within 0.05 eV on a centre and 1 point on a share nine times in ten, but another choice of orbitals often changes a share by 10 to 60% of itself, and typically moves a centre by 0.1 eV, or by 0.3 for an early metal's d and 0.7 for a metal's p."}, "notes": ["Our DFT code projects the states on free atoms' orbitals, made orthogonal by Löwdin's method, and our own script averages over energy, so counts and shares are approximate.", "A shell's centre is the mean energy of the middle 80% of its filled states, over all its element's atoms, and its marks are the means around their 10% and 90% points. Its count includes its share of the bonds, so a formally empty shell has one too.", "In our tests against measurement (in arXiv:1505.05245 and arXiv:2007.11150), r²SCAN put the d states of Zn and Cd 1.6 to 3.2 eV too high.", "Energies are from the Fermi level, and states are counted down to −12 eV, or −17 for Zn 3d. A shell may have gaps between its marks, so its centre is a mean and needn't be a level. Weight in a distant band can pull a mark far out, and the centre too.", "Densities of states are of both spins, and are converged to about 5%, except beside narrow peaks and in dips. Those at the Fermi level are averaged over about 0.1 eV, so beside a steep edge they take in its tail.", "The rest of the states lies in shells that aren't named, such as most elements' outer s, or in no orbital, as between the atoms. Most metals' empty p shells aren't projected on, so their neighbours' counts and shares take in part of that weight.", "The empty d shell of Ca is projected on for the shares, and not for the counts.", "The d shell of Ca is wide enough to take in part of the neighbours' states, so its weight at the Fermi level can be too high.", "The remaining notes are on the crystal's structure and ground state.", "r²SCAN can give a metal moments that are too large, or that the real one lacks, and can choose the wrong order."], "structure": {"cell": {"a": 8.276, "c": 11.969}, "sites": [["Ca", "3a", 0, 0, 0], ["Ca", "3a", 0, 0, 0.31], ["Ni", "3a", 0, 0, 0.5545], ["Ni", "9b", 0.165, 0.835, 0.4859], ["Ni", "9b", 0.165, 0.835, 0.8321], ["Ni", "9b", 0.1685, 0.8315, 0.1407], ["Ni", "18c", -0.0002, 0.2916, 0.6524], ["Zn", "3a", 0, 0, 0.7518]], "relaxed_in": "r²SCAN", "starting_structure": "a calculated one from the Alexandria database"}, "values": {"filled_shells": {"Ni 3d": {"electrons_per_atom": 8.9, "centre_eV": -2.09, "lower_mark_eV": -3.8, "upper_mark_eV": -0.6}, "Zn 3d": {"electrons_per_atom": 10.0, "centre_eV": -7.46, "lower_mark_eV": -7.5, "upper_mark_eV": -7.0}}, "states_at_the_fermi_level_per_eV_per_atom": 0.96, "mean_states_per_eV_per_atom_in_ranges_from_the_fermi_level": {"−1.5 to 0 eV": 1.89, "−0.3 to 0 eV": 0.95, "0 to 0.3 eV": 0.98, "0 to 1.5 eV": 0.58}, "shares_at_the_fermi_level_percent": {"Ni 3d": 89, "Ca 3d": 1, "the rest": 10}, "states_at_the_fermi_level_per_eV_per_atom_of_its_element": {"Ca 3d": 0.13, "Ni 3d": 1.01, "Zn 3d": 0.011}}, "ground_state": {"method": "r²SCAN", "program": "our DFT code", "energy_above_hull_meV_per_atom": 11, "magnetic_order": "ferromagnetic"}, "notes_on_the_results": {"notes": ["Within 1.5 eV of the Fermi level the density of states, per eV and atom and averaged over about 0.1 eV, is highest (2.72) at −1.10 eV. Within 1.5 eV of the Fermi level it is lowest (0.34) at +1.05 eV."]}, "run_times": {"this_property": ["Our DFT code, r²SCAN single point with density of states, 2 runs (19 atoms, 6×6×6 k-mesh, 11×11×11 k-mesh for the density of states, spin-polarised): 4.5 to 6.9 min each on 16 vCPUs (Intel Xeon).", "Of these, the runs added for the analysis of the shells (methods run: r²SCAN) used 1.8 vCPU-hours.", "Of these, the runs added for the analysis of the Fermi level (methods run: r²SCAN) used 71 vCPU-minutes.", "A calculation may also rest on runs that weren't added for it."]}}